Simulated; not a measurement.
{"formula": "CeBi3S6", "space_group": "P2_1/m", "property": "effective masses", "method": {"name": "r²SCAN+rVV10 without spin–orbit coupling or phonons, as the bare bands' conductivity masses, averaged over each edge's carriers at 300 K", "program": "The DFT code and BoltzTraP2 26.3.1", "known_error": "We have no test on magnets or on bands as narrow as its holes', whose masses depend strongly on the functional, and whose real carriers often hop as small polarons."}, "notes": ["A carrier's mass is the harmonic mean over directions.", "The distance to the next band is the least at one k-point, among the states within 0.1 eV of the edge.", "The masses are averaged over magnetic domains.", "The moments are held in their order, which a real crystal may have lost at 300 K. Another order, even of nearly the same energy, can halve or double a heavy mass.", "Values are capped at 50 mₑ. A heavier mass is only rough, and the interpolation's noise can make it far too light.", "The remaining notes are on the crystal's structure and ground state.", "r²SCAN leaves the 4f electron of trivalent Ce at the Fermi level, which can make an insulator a metal. A partly filled 4f shell has several states in r²SCAN, and a calculation can end in one that is up to 0.1 eV per atom above the lowest.", "The ground state's band edges weren't searched for again with spin–orbit coupling, so its gap with that may be too wide. The ground state's two gaps alone don't show whether spin–orbit coupling has inverted the bands.", "Beside the open 4f shell of trivalent Ce, Eu or Yb, the gap in r²SCAN+rVV10 usually opens at the 4f levels, and was 4 to 8 times too narrow in our tests on five oxides.", "With spin–orbit coupling a gap in r²SCAN+rVV10 is usually too narrow, unless the bands are inverted, so it needn't be nearer the real one than the gap without.", "r²SCAN+rVV10 can choose the wrong magnetic order, or give one to a crystal that really has none."], "caution": "Some of these results are doubtful; see the notes after them.", "values": {"electron_mass_mₑ": 1.0, "electron_masses_by_direction_mₑ": {"along b": 0.75, "at 4° from the normal to the ab plane": 0.77, "at 4° from a": 3.4}, "electron_density_of_states_mass_mₑ": 1.3, "effective_density_of_conduction_states_at_300_K_per_cm3": 3.6e+19, "distance_to_the_next_conduction_band_of_its_spin_eV": 0.23, "hole_mass_mₑ": "over 50", "hole_masses_by_direction_mₑ": {"along b": "over 50", "at 10° from [10−1]": "over 50", "at 9° from [101]": "over 50"}, "hole_density_of_states_mass_mₑ": 18, "effective_density_of_valence_states_at_300_K_per_cm3": 1.9e+21, "distance_to_the_next_valence_band_of_its_spin_eV": 0.02}, "structure": {"cell": {"a": 11.494, "b": 4.008, "c": 11.638, "beta": 106.33}, "sites": [["Ce", "2e", 0.0403, 0.25, 0.1888], ["Bi", "2e", 0.1544, 0.25, 0.5922], ["Bi", "2e", 0.4335, 0.25, 0.3346], ["Bi", "2e", 0.6893, 0.25, 0.9826], ["S", "2e", 0.1114, 0.25, 0.9621], ["S", "2e", 0.4081, 0.25, 0.5847], ["S", "2e", 0.4716, 0.25, 0.1171], ["S", "2e", 0.7568, 0.25, 0.7823], ["S", "2e", 0.8041, 0.25, 0.2524], ["S", "2e", 0.9282, 0.25, 0.6117]], "relaxed_in": "r²SCAN+rVV10", "starting_structure": "a calculated one from the Alexandria database"}, "ground_state": {"method": "r²SCAN+rVV10", "program": "dft", "energy_above_hull_meV_per_atom": 5, "magnetic_order": "antiferromagnetic", "kind_of_order_is_decided_in_this_method": false}, "notes_on_the_results": {"notes": ["Spin–orbit coupling, which is left out, takes much of r²SCAN+rVV10's gap, so the real masses may be far from these, and even several times lighter.", "Holes: 120 mₑ along b, 950 at 10° from [10−1] and 1400 at 9° from [101], with a harmonic mean of 300. Their density-of-states mass, with all bands and valleys, is 17.6 mₑ. At the edge's own wavevector, the next band of its spin lies 0.03 eV lower. Among the states within 0.1 eV of the edge, that vertical distance falls to about 0.02 eV.", "HSE06 puts a band edge in another valley, so the masses may differ from these.", "The gap of these bands, 0.62 eV, is well under HSE06's, 1.97, so their edges may be other states than the real ones, or have other shapes.", "The conduction band may be cerium's 4f, which r²SCAN misplaces.", "The magnetic cell is twice as large as the crystal's primitive cell. That folds the bands, so the next band can be the same one, brought from another wavevector.", "The remaining notes are on the crystal's structure and ground state.", "The magnetic order is undecided, since the states that were compared may fill their orbitals differently.", "In its magnetic order, a distortion strains the crystal by up to 0.2% and shifts atoms by up to 0.01 Å, which is averaged out in the structure that is given."]}, "run_times": {"this_property": ["r²SCAN+rVV10 single point with band energies, 6 runs (40 atoms, 48 k-points, spin-polarised): from 93 s (bands at 1 k-point) to 9.4 min (bands at 320 k-points) on 16 vCPUs, summing to 27 min.", "BoltzTraP2, band interpolation and Boltzmann transport (40 atoms, 20 bands, 487 irreducible k-points): 4 s on 4 vCPUs (Intel Xeon).", "Together these used 7.3 vCPU-hours."]}}